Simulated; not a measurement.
{"series": "Core levels after adsorption of the fluorocarbons on bare Cu(111)", "what_changes": "the carbon frame", "about": "These values are gathered from the members' own records, and the series may have further members that aren't given here. A pair of members is compared in the methods that have both. The methods disagree on it if two put it in opposite orders, each by more than any stated margin, and it's otherwise too close to tell if one is within that margin. Signs are counted likewise. A percentage is null where the mean size is within the margin. Agreement between methods doesn't show that they're right.", "quantities": [{"quantity": "C 1s binding energy from the Fermi level, in eV", "methods_and_checks": ["Plane-wave PAW DFT in VASP 6.6.1, as the difference of total energies with and without a core hole, corrected on a surface for the hole's periodic images. Each functional takes the same structure, which r²SCAN+rVV10 in our DFT code relaxed, mostly from a learned potential's proposal. Each element's binding energies are tied to one measured line, so the functionals' agreement on their size shows little, and it's their changes between members that test them. The runs have a frozen core, and on our test molecules r²SCAN's 2p shifts of Al, Si, P and S were on average 6 to 7% larger than all-electron PySCF's, by up to 0.6 eV, and some metals' were off by as large a share or more. A small shift whose initial- and final-state parts nearly cancel can be off by a larger one. A member with unlike atoms of an element gives the sort that its note names. Unless the quantity names an element, that atom can be of another element from one member to the next, as the one that binds comes first. Outside metals each face has its own zero, its vacuum level, so a change of binding energy between faces includes that of their potentials, and spectra wouldn't show it as it stands. Members can differ in their site and coverage, and their own records have the known errors."], "members": [{"member": "C2F4", "note": "1s of C in C2F4, bonded to 2 F and C, and to Cu of the surface; its sort is unchecked against measurements", "r²SCAN": 286.76, "RPBE": 286.76, "PBEsol": 286.93}, {"member": "C4F6", "note": "1s of C in C4F6, bonded to 2 F and C, and to Cu of the surface; its sort is unchecked against measurements", "r²SCAN": 287.5, "RPBE": 287.44, "PBEsol": 287.58}], "agreement": {"margin": 0.1, "all methods": {"on_each_member's_sign": {"agree": 2, "disagree": 0}, "on_each_pair's_order": {"agree": 1, "disagree": 0}}, "RPBE against r²SCAN": {"on_each_member's_sign": {"agree": 2, "disagree": 0}, "on_each_pair's_order": {"agree": 1, "disagree": 0}, "mean_difference": -0.03, "mean_absolute_difference_as_percent_of_the_mean_size": 0.0, "mean_absolute_difference_in_changes_between_members_as_percent_of_their_mean_size": 8.1}, "PBEsol against r²SCAN": {"on_each_member's_sign": {"agree": 2, "disagree": 0}, "on_each_pair's_order": {"agree": 1, "disagree": 0}, "mean_difference": 0.125, "mean_absolute_difference_as_percent_of_the_mean_size": 0.0, "mean_absolute_difference_in_changes_between_members_as_percent_of_their_mean_size": 12.2}}}, {"quantity": "shift of the named atom's line from the free molecule's, in eV", "methods_and_checks": ["Plane-wave PAW DFT in VASP 6.6.1, as the difference of total energies with and without a core hole, corrected on a surface for the hole's periodic images. Each functional takes the same structure, which r²SCAN+rVV10 in our DFT code relaxed, mostly from a learned potential's proposal. Each element's binding energies are tied to one measured line, so the functionals' agreement on their size shows little, and it's their changes between members that test them. The runs have a frozen core, and on our test molecules r²SCAN's 2p shifts of Al, Si, P and S were on average 6 to 7% larger than all-electron PySCF's, by up to 0.6 eV, and some metals' were off by as large a share or more. A small shift whose initial- and final-state parts nearly cancel can be off by a larger one. A member with unlike atoms of an element gives the sort that its note names. Unless the quantity names an element, that atom can be of another element from one member to the next, as the one that binds comes first. Outside metals each face has its own zero, its vacuum level, so a change of binding energy between faces includes that of their potentials, and spectra wouldn't show it as it stands. Members can differ in their site and coverage, and their own records have the known errors."], "members": [{"member": "C2F4", "note": "1s of C in C2F4, bonded to 2 F and C, and to Cu of the surface; counted from free C2F4's C bonded to 2 F and C; its sort is unchecked against measurements", "r²SCAN": -4.75, "RPBE": -4.64, "PBEsol": -4.4}, {"member": "C4F6", "note": "1s of C in C4F6, bonded to 2 F and C, and to Cu of the surface; counted from free C4F6's C bonded to 2 F and C; its sort is unchecked against measurements", "r²SCAN": -3.74, "RPBE": -3.66, "PBEsol": -3.46}], "agreement": {"margin": 0.1, "all methods": {"on_each_member's_sign": {"agree": 2, "disagree": 0}, "on_each_pair's_order": {"agree": 1, "disagree": 0}}, "RPBE against r²SCAN": {"on_each_member's_sign": {"agree": 2, "disagree": 0}, "on_each_pair's_order": {"agree": 1, "disagree": 0}, "mean_difference": 0.095, "mean_absolute_difference_as_percent_of_the_mean_size": 2.2, "mean_absolute_difference_in_changes_between_members_as_percent_of_their_mean_size": 3.0}, "PBEsol against r²SCAN": {"on_each_member's_sign": {"agree": 2, "disagree": 0}, "on_each_pair's_order": {"agree": 1, "disagree": 0}, "mean_difference": 0.315, "mean_absolute_difference_as_percent_of_the_mean_size": 7.4, "mean_absolute_difference_in_changes_between_members_as_percent_of_their_mean_size": 6.9}}}, {"quantity": "F 1s binding energy from the Fermi level, in eV", "methods_and_checks": ["Plane-wave PAW DFT in VASP 6.6.1, as the difference of total energies with and without a core hole, corrected on a surface for the hole's periodic images. Each functional takes the same structure, which r²SCAN+rVV10 in our DFT code relaxed, mostly from a learned potential's proposal. Each element's binding energies are tied to one measured line, so the functionals' agreement on their size shows little, and it's their changes between members that test them. The runs have a frozen core, and on our test molecules r²SCAN's 2p shifts of Al, Si, P and S were on average 6 to 7% larger than all-electron PySCF's, by up to 0.6 eV, and some metals' were off by as large a share or more. A small shift whose initial- and final-state parts nearly cancel can be off by a larger one. A member with unlike atoms of an element gives the sort that its note names. Unless the quantity names an element, that atom can be of another element from one member to the next, as the one that binds comes first. Outside metals each face has its own zero, its vacuum level, so a change of binding energy between faces includes that of their potentials, and spectra wouldn't show it as it stands. Members can differ in their site and coverage, and their own records have the known errors."], "members": [{"member": "C2F4", "note": "1s of F in C2F4, bonded to C; its sort is unchecked against measurements", "r²SCAN": 685.54, "RPBE": 685.6, "PBEsol": 685.64}, {"member": "C4F6", "note": "1s of F in C4F6, bonded to C; the mean of 4 at 685.80 and 2 at 686.64 in r²SCAN; its sort is unchecked against measurements", "r²SCAN": 686.08, "RPBE": 686.08, "PBEsol": 686.11}], "agreement": {"margin": 0.1, "all methods": {"on_each_member's_sign": {"agree": 2, "disagree": 0}, "on_each_pair's_order": {"agree": 1, "disagree": 0}}, "RPBE against r²SCAN": {"on_each_member's_sign": {"agree": 2, "disagree": 0}, "on_each_pair's_order": {"agree": 1, "disagree": 0}, "mean_difference": 0.03, "mean_absolute_difference_as_percent_of_the_mean_size": 0.0, "mean_absolute_difference_in_changes_between_members_as_percent_of_their_mean_size": 11.1}, "PBEsol against r²SCAN": {"on_each_member's_sign": {"agree": 2, "disagree": 0}, "on_each_pair's_order": {"agree": 1, "disagree": 0}, "mean_difference": 0.065, "mean_absolute_difference_as_percent_of_the_mean_size": 0.0, "mean_absolute_difference_in_changes_between_members_as_percent_of_their_mean_size": 13.0}}}, {"quantity": "shift from the substrate's own line, of a surface atom that the species has changed, in eV", "methods_and_checks": ["Plane-wave PAW DFT in VASP 6.6.1, as the difference of total energies with and without a core hole, corrected on a surface for the hole's periodic images. Each functional takes the same structure, which r²SCAN+rVV10 in our DFT code relaxed, mostly from a learned potential's proposal. Each element's binding energies are tied to one measured line, so the functionals' agreement on their size shows little, and it's their changes between members that test them. The runs have a frozen core, and on our test molecules r²SCAN's 2p shifts of Al, Si, P and S were on average 6 to 7% larger than all-electron PySCF's, by up to 0.6 eV, and some metals' were off by as large a share or more. A small shift whose initial- and final-state parts nearly cancel can be off by a larger one. A member with unlike atoms of an element gives the sort that its note names. Unless the quantity names an element, that atom can be of another element from one member to the next, as the one that binds comes first. Outside metals each face has its own zero, its vacuum level, so a change of binding energy between faces includes that of their potentials, and spectra wouldn't show it as it stands. Members can differ in their site and coverage, and their own records have the known errors."], "members": [{"member": "C2F4", "note": "2p3/2 of surface Cu bonded to 9 Cu, and to C of the species; its sort is unchecked against measurements", "r²SCAN": 0.05, "RPBE": 0.06, "PBEsol": 0.08}, {"member": "C4F6", "note": "2p3/2 of surface Cu bonded to 9 Cu, and to C of the species; its sort is unchecked against measurements", "r²SCAN": 0.02, "RPBE": 0.03, "PBEsol": 0.04}], "agreement": {"margin": 0.1, "all methods": {"on_each_member's_sign": {"agree": 0, "disagree": 0, "too_close_to_tell": 2}, "on_each_pair's_order": {"agree": 0, "disagree": 0, "too_close_to_tell": 1}}, "RPBE against r²SCAN": {"on_each_member's_sign": {"agree": 0, "disagree": 0, "too_close_to_tell": 2}, "on_each_pair's_order": {"agree": 0, "disagree": 0, "too_close_to_tell": 1}, "mean_difference": 0.01, "mean_absolute_difference_as_percent_of_the_mean_size": null, "mean_absolute_difference_in_changes_between_members_as_percent_of_their_mean_size": null}, "PBEsol against r²SCAN": {"on_each_member's_sign": {"agree": 0, "disagree": 0, "too_close_to_tell": 2}, "on_each_pair's_order": {"agree": 0, "disagree": 0, "too_close_to_tell": 1}, "mean_difference": 0.025, "mean_absolute_difference_as_percent_of_the_mean_size": null, "mean_absolute_difference_in_changes_between_members_as_percent_of_their_mean_size": null}}}]}